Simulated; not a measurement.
{"film": "amorphous In–Ga oxide (In:Ga = 3:1)", "defect": "two H in an oxygen vacancy", "method": "Plane-wave PAW DFT in VASP 6.6.1, with the potentials In_d, Ga_d_GW, Zn, O and H, at 450 eV, in a periodic amorphous cell of about 72 metal atoms, made self-consistent at the one k-point (¼, ¼, ¼). Each run begins with a rough one in PBEsol, which in a charged cell gives a BRMIX warning, as it starts from neutral atoms. Every run is a single point at a structure that r²SCAN relaxed in our DFT code, in a cell that a learned potential had quenched. A defect's structure is a minimum from a search about one site. It needn't be the lowest there, nor its charge the stable one. The cell has one defect for about 100 O, and a uniform background cancels any charge. Its O are matched to the perfect film's by the least movement, which also names any vacant site, and a distance from the defect is from the nearest of that site and its H. r²SCAN and LAK are meta-GGAs, and HSE06 is a screened hybrid. A quadrupole coupling, as NMR sees it, is C_Q = eQV_zz/h, where V_zz is the largest principal value in size of the electric field gradient at the nucleus, with the atoms at rest and no spin. η is that tensor's asymmetry, from 0 to 1, and near 1 the sign of C_Q means little. Q is 2.85783 for ²H, −25.58 for ¹⁷O, 772 for ¹¹⁵In, 107 for ⁷¹Ga and 122 for ⁶⁷Zn, in mb (Pyykkö, Mol. Phys. 116, 1328, 2018), the last good to 8%. The cores are frozen, so their polarisation is left out. The atoms described are any H, any hydroxyl's O, the nearest metal to any H on metal and, where electrons are trapped, the nearby metal or pair of metals whose spheres gain most s electrons in r²SCAN. Beside an H, those must also match the metals that hold the electrons in our DFT code. If that leaves no O or no metal, the most changed one is added, which is that within 4 Å whose 1s level the defect moves most, up or down. In, Ga and Zn count as bonded to O within 2.65, 2.35 and 2.5 Å, and to H within 2.45, 2.2 and 2.25, and H to O within 1.3. Sites with no such form, which can be most of them, give no value. Two sites that lead to one form count once, and a quantity is over those that have it in all its methods.", "film's_making": "The film is modelled by 8 cubic, periodic and stoichiometric cells of 180 atoms, with no surface and no hydrogen of their own. A learned potential cooled each from a melt, at 10 K/ps from 1,900 to 700 K, at no pressure. r²SCAN relaxed the cells to zero pressure, though a cube keeps a shear stress of about 1 GPa, and aged them: it put a vacancy (neutral, and +2) or a proton at each O, or a hydride beside each metal atom, relaxed, undid that and relaxed again, and kept any form that was over 0.04 eV lower with no O–O or metal–metal bond. A wider search can still find lower ones. A sputtered or ALD film isn't made so, and its structure may differ.", "known_errors": "Against PySCF's r²SCAN with all electrons in 11 small molecules, the gradients at In, Ga and Zn were on average 10 to 12% too small with the usual potentials, and 2 to 4% with semicore ones, which free the next s and p shells. With either they were about 4% too small at O, and 3% too large at H. In four cells of amorphous InGaZnO₄, semicore potentials raised In's by 10%, Ga's by 9% and Zn's by 4%. No value here is corrected for that. In five defects' cells with the usual potentials, a cutoff of 600 eV or four k-points moved an element's in r²SCAN by under 1% on average. No larger cell was tried, and no second code has repeated a film.", "lab_check": "Against seven measured couplings of Zn, Ga and O in crystalline oxides and hydroxides, r²SCAN's median miss was 20%, which misses our bar of 15%, LAK's 20% and HSE06's 18%. r²SCAN's were 20 to 26% too small at three Ga, 43% at the one Zn, and up to 17% too large at three O. With semicore potentials, which we tried afterwards, its median miss was 18%. We found none at In or H, or in a film.", "summary_of": "Quadrupole couplings", "density_g/cm³": 6.51, "cells": 8, "the size of ²H's C_Q at a hydroxyl's H at charge +2, in MHz": {"values": 8, "how_many_of_those_are_of_a_form_that": {"leaves a lasting rearrangement of the film": 1}, "mean": {"r²SCAN": 0.229, "LAK": 0.227, "HSE06": 0.23}, "standard_deviation": {"r²SCAN": 0.048, "LAK": 0.05, "HSE06": 0.049}, "least": {"r²SCAN": 0.153, "LAK": 0.147, "HSE06": 0.152}, "most": {"r²SCAN": 0.289, "LAK": 0.29, "HSE06": 0.291}, "mean_by_the_atom's_neighbours,_or_for_a_hydroxyl's_H_by_its_O's": {"In2Ga (4 values)": {"r²SCAN": 0.243, "LAK": 0.242, "HSE06": 0.245}, "In3 (3 values)": {"r²SCAN": 0.214, "LAK": 0.212, "HSE06": 0.215}}}, "the size of ²H's C_Q at an H on metal at charge +2, in MHz": {"values": 8, "how_many_of_those_are_of_a_form_that": {"leaves a lasting rearrangement of the film": 1}, "mean": {"r²SCAN": 0.056, "LAK": 0.058, "HSE06": 0.057}, "standard_deviation": {"r²SCAN": 0.03, "LAK": 0.031, "HSE06": 0.03}, "least": {"r²SCAN": 0.021, "LAK": 0.022, "HSE06": 0.022}, "most": {"r²SCAN": 0.099, "LAK": 0.103, "HSE06": 0.101}}, "the size of ²H's C_Q at an H on metal at charge 0, in MHz": {"values": 16, "mean": {"r²SCAN": 0.07, "LAK": 0.072, "HSE06": 0.071}, "standard_deviation": {"r²SCAN": 0.021, "LAK": 0.022, "HSE06": 0.021}, "least": {"r²SCAN": 0.032, "LAK": 0.033, "HSE06": 0.033}, "most": {"r²SCAN": 0.106, "LAK": 0.11, "HSE06": 0.108}, "mean_by_the_atom's_neighbours,_or_for_a_hydroxyl's_H_by_its_O's": {"In2 (6 values)": {"r²SCAN": 0.058, "LAK": 0.06, "HSE06": 0.06}, "InGa (7 values)": {"r²SCAN": 0.082, "LAK": 0.085, "HSE06": 0.084}}}, "the size of ¹¹⁵In's C_Q at the nearest metal to an H on metal at charge 0, in MHz": {"values": 7, "mean": {"r²SCAN": 183, "LAK": 182, "HSE06": 190}, "standard_deviation": {"r²SCAN": 57, "LAK": 57, "HSE06": 59}, "least": {"r²SCAN": 76, "LAK": 76, "HSE06": 80}, "most": {"r²SCAN": 241, "LAK": 241, "HSE06": 249}}, "the size of ¹⁷O's C_Q at a hydroxyl's O at charge +2, in MHz": {"values": 8, "how_many_of_those_are_of_a_form_that": {"leaves a lasting rearrangement of the film": 1}, "mean": {"r²SCAN": 5.09, "LAK": 5.29, "HSE06": 5.11}, "standard_deviation": {"r²SCAN": 0.92, "LAK": 0.98, "HSE06": 0.89}, "least": {"r²SCAN": 3.59, "LAK": 3.66, "HSE06": 3.67}, "most": {"r²SCAN": 6.28, "LAK": 6.61, "HSE06": 6.21}, "mean_by_the_atom's_neighbours,_or_for_a_hydroxyl's_H_by_its_O's": {"In2Ga (4 values)": {"r²SCAN": 5.25, "LAK": 5.54, "HSE06": 5.25}, "In3 (3 values)": {"r²SCAN": 4.79, "LAK": 5.01, "HSE06": 4.8}}}, "the size of ¹⁷O's C_Q at the most changed O within 4 Å at charge 0, in MHz": {"values": 8, "mean": {"r²SCAN": 3.51, "LAK": 3.3, "HSE06": 3.66}, "standard_deviation": {"r²SCAN": 1.74, "LAK": 1.66, "HSE06": 1.8}, "least": {"r²SCAN": 1.76, "LAK": 1.62, "HSE06": 1.87}, "most": {"r²SCAN": 5.74, "LAK": 5.46, "HSE06": 5.92}}, "the size of ⁷¹Ga's C_Q at the nearest metal to an H on metal at charge +2, in MHz": {"values": 5, "how_many_of_those_are_of_a_form_that": {"leaves a lasting rearrangement of the film": 1}, "mean": {"r²SCAN": 16.5, "LAK": 16.5, "HSE06": 17.2}, "standard_deviation": {"r²SCAN": 3.1, "LAK": 3.2, "HSE06": 3.3}, "least": {"r²SCAN": 11.6, "LAK": 11.4, "HSE06": 12.0}, "most": {"r²SCAN": 19.6, "LAK": 19.7, "HSE06": 20.4}}, "the size of ⁷¹Ga's C_Q at the nearest metal to an H on metal at charge 0, in MHz": {"values": 9, "mean": {"r²SCAN": 21.4, "LAK": 21.5, "HSE06": 22.0}, "standard_deviation": {"r²SCAN": 8.1, "LAK": 8.2, "HSE06": 8.3}, "least": {"r²SCAN": 12.4, "LAK": 12.2, "HSE06": 12.5}, "most": {"r²SCAN": 34.0, "LAK": 34.3, "HSE06": 35.0}, "mean_by_the_atom's_neighbours,_or_for_a_hydroxyl's_H_by_its_O's": {"3 O and 1 H (6 values)": {"r²SCAN": 19.8, "LAK": 19.7, "HSE06": 20.3}, "4 O and 1 H (3 values)": {"r²SCAN": 24.7, "LAK": 25.0, "HSE06": 25.3}}}}